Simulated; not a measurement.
{"formula": "CuInSiS4", "space_group": "I-4", "property": "point defect", "of": {"defect": "Cu vacancy"}, "method": {"name": "r²SCAN supercell at one k-point, searched from several starting structures in PBEsol, corrected for its size, and set against HSE06's band edges", "program": "VASP 6.6.1, with our DFT code for the band edges and the permittivity, and pydefect 0.10.1 for the correction", "known_error": "This sort of defect wasn't checked systematically, but donors' levels deeper than 0.1 eV were 0.4 eV from measured ones on average, and anion vacancies' 0.6 eV, and localised holes were up to 0.8 eV too deep; formation energies were 0.5 eV off for Schottky and Frenkel pairs, nearly all in halides, and a like calculation of neutral oxygen vacancies was 0.8 eV off."}, "notes": ["Charges from +1 to −1 were calculated, in a supercell of 56 atoms whose images lie 11.2 Å apart. There, at one mean-value k-point, away from Γ, VASP relaxed six defect structures with PBEsol, and then, with r²SCAN, the best at each charge that the defect held. A relaxation stops, often at its first step in the second functional, once it is predicted to gain under 4 meV more in the first or 8 meV in the second, and that gain is counted. One that runs out of steps may have up to 50 meV left. The size correction (after Kumagai and Oba) uses a static permittivity of 8.7 to 9.6 by axis.", "The remaining notes are on the crystal's structure and ground state.", "r²SCAN puts Cu's and Ag's filled d levels too high, so such a compound's gap is typically 0.6 to 1.1 eV too narrow, and can close."], "caution": "Some of these results are doubtful; see the notes after them.", "structure": {"cell": {"a": 5.597, "c": 9.74}, "sites": [["Cu", "2a", 0, 0, 0], ["In", "2b", 0, 0, 0.5], ["Si", "2c", 0, 0.5, 0.25], ["S", "8g", 0.2167, 0.2547, 0.1375]], "relaxed_in": "r²SCAN", "starting_structure": "a calculated one, made by putting other elements into a structure from the Materials Project or the Crystallography Open Database and relaxing it with the learned potential PET-OMat"}, "values": {"host_band_gap_eV": 2.72, "stable_charges": [0, -1], "further_charges_may_be_stable": true, "transition_levels": [{"charges": "0/-1", "above_valence_band_eV": 0.43, "below_conduction_band_eV": 2.29, "kind": "hole localised at the defect"}], "formation_energy_with_fermi_level_at_valence_band_top_eV": {"0": 0.91, "-1": 1.34}, "formation_energy_with_fermi_level_in_mid_gap_eV": -0.02, "growth_for_these_energies": {"favours_the_defect": "most", "chemical_potentials_from_elements_at_0_K_eV": {"Cu": -0.68}, "in_equilibrium_with": ["elemental S", "solid SiS₂ from the Materials Project", "solid CuIn₅S₈ from the Materials Project"]}, "opposite_growth": {"chemical_potentials_from_elements_at_0_K_eV": {"Cu": -0.01}, "in_equilibrium_with": ["solid CuInS₂ from the Materials Project", "solid Cu₄Si from our own calculations", "solid Cu₅Si₂S₇ (structure by analogy)"], "adds_to_formation_energy_eV": 0.67}, "unpaired_electrons": {"0": 1, "-1": 0}, "capture_of_a_carrier": {"charge_before": 0, "captures": "electron", "zero_phonon_line_eV": 2.29, "relaxation_energy_eV": 0.21, "mean_phonon_energy_meV": 37, "huang_rhys_factor": 5.8, "classical_barrier_to_nonradiative_capture_eV": 5.11, "emission_peak_if_radiative_eV": 2.07, "emission_width_at_300_K_eV": 0.26}}, "ground_state": {"method": "r²SCAN", "program": "our DFT code", "energy_above_hull_meV_per_atom": 0, "magnetic_order": "none"}, "notes_on_the_results": {"notes": ["Aligned by the mean electrostatic potential, HSE06's valence-band top lies 0.70 eV below r²SCAN's, and its conduction-band bottom 0.15 eV above r²SCAN's, whose gap is 1.86 eV with the supercell's settings. Unless it is said below, a deep level stays put while those edges move, so its depth changes by that edge's shift.", "At the level (0/−1) the hole is localised on a single Cu (one with 4 S neighbours). Its energy is taken from the orbital that it empties, in the distorted cell with that orbital filled, since r²SCAN would spread it out, and moves with the valence-band top from r²SCAN to HSE06. It isn't known whether the defect can turn positive, since no starting structure put a second hole into the first one's distortion.", "At a charge of −1, its 4 nearest S (at first 2.30 Å away) move about 0.05 Å inwards. At a charge of 0 the defect has the localised hole. 65% of its orbital is on one Cu, with 7% on one S nearby. The Cu's 4 bonds to S, of 2.31 Å, lengthen by 0.01 Å.", "At a charge of 0 the defect can capture an electron from the conduction-band bottom, which frees 2.29 eV. The atoms then move, by 2.7 amu^½ Å in mass-weighted distance, and give 0.21 eV to phonons, so the emission peaks at 2.07 eV. Of that relaxation, 0.08 eV is the correction for the cell's size, mostly for the ions' polarisation beyond it. The motion and its forces are only those within the cell. By the forces that set off that motion, the phonons' mean energy is 37 meV, and so the Huang–Rhys factor is 5.8. That makes the band 0.21 eV wide at half its height in the cold, and 0.26 eV at 300 K. The two states' parabolas cross 5.1 eV up, which is the classical barrier to capture without light. Any error in HSE06's gap passes into these energies. Stiff modes rule the phonons' mean energy, so the Huang–Rhys factor is a lower bound. In our tests in GaN, this method's emission peaks were 0.15 to 0.9 eV too low.", "With the Fermi level less than 1.38 eV below the conduction-band bottom its energy is below zero, so it would form until it had pushed the Fermi level back.", "HSE06 often makes so wide a gap too narrow, by a few tenths of an eV or, in the widest, by over 2 eV, so levels may lie further from one edge or both than is given, and one just inside the true gap may be missed. The edges' error also passes into the formation energies of charged states, and of those with a shallow or localised carrier."]}, "run_times": {"this_property": ["Our DFT code, r²SCAN single point (7 atoms, 4×4×4 k-mesh): 5 s on 4 vCPUs (Intel Xeon 6975P-C).", "Our DFT code, HSE06 single point with band energies (7 atoms, 4×4×4 k-mesh, bands at 1 k-point): 21 s on 16 vCPUs (AMD EPYC).", "Our DFT code, r²SCAN single point with band energies (7 atoms, 128 k-points, bands at 4 k-points): 6 s on 4 vCPUs (Intel Xeon 6975P-C).", "Our DFT code, r²SCAN DFPT Γ-point phonons, permittivity and Born charges with their ground state (7 atoms, 5×5×5 k-mesh, further k-points of its own for the field's response): 25 s on 16 vCPUs (AMD EPYC).", "pydefect, finite-size charge corrections, 9 runs: 2 s each on 4 vCPUs (Intel Xeon), summing to 18 s.", "Its runs, timed or not, include those on the perfect crystal, and any on an element, but not those behind its hull of competing phases."]}}